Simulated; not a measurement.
{"formula": "(NH4)2B12H12", "space_group": "Fm-3", "property": "electric field gradients and quadrupole couplings", "method": {"name": "r²SCAN+rVV10", "program": "dft", "known_error": "In our tests on 74 crystals, 83 quadrupole couplings of various elements lay typically 10% from the measured ones, and within 25% four times in five, though small ones can be far off."}, "notes": ["The gradients are for atoms at rest. Vzz is the tensor's principal value of largest size. A coupling is the size of eQVzz/h, for the isotope's tabulated quadrupole moment Q (Stone, IAEA, INDC(NDS)-0833, 2021). A site's number counts its element's sites in the structure's order.", "Our tests had no ²H, and no ¹⁴N in a molecule. Where water or a CH₃, NH₃ or NH₄ group turns, a measured coupling is an average, and can be far smaller.", "The remaining notes are on the crystal's structure and ground state.", "In a crystal of molecules, the gap in r²SCAN+rVV10 was typically 35 to 45% narrower than by G₀W₀ in our tests."], "values": {"sites": {"N": {"Vzz_1e21_V_per_m2": 0.0}, "H1": {"Vzz_1e21_V_per_m2": 3.1, "asymmetry": 0.0, "isotope": "2H", "quadrupole_coupling_size_MHz": 0.214, "highest_NQR_line_MHz": 0.161}, "H2": {"Vzz_1e21_V_per_m2": 1.94, "asymmetry": 0.06, "isotope": "2H", "quadrupole_coupling_size_MHz": 0.134, "highest_NQR_line_MHz": 0.102}, "B": {"Vzz_1e21_V_per_m2": -0.81, "asymmetry": 0.12, "Vzz_axis": "towards a neighbouring H", "isotope": "11B", "quadrupole_coupling_size_MHz": 0.793, "highest_NQR_line_MHz": 0.397}}}, "structure": {"cell": {"a": 10.742}, "sites": [["N", "8c", 0.25, 0.25, 0.25], ["H", "32f", 0.1949, 0.1949, 0.1949], ["H", "48h", 0, 0.1395, 0.2297], ["B", "48h", 0, 0.0823, 0.1341]], "relaxed_in": "r²SCAN+rVV10", "starting_structure": "a measured one from the Crystallography Open Database"}, "ground_state": {"method": "r²SCAN+rVV10", "program": "dft", "energy_above_hull_meV_per_atom": 0, "magnetic_order": "none"}, "notes_on_the_results": {"notes": ["Among the atoms of B, Vzz lies along 6 different directions.", "By Löwdin's projections, B's p orbital along the axis of Vzz holds 0.96 electrons, and the two across it 0.75 each on average. These counts move charge from anions to cations, so they compare only between sites with like neighbours, and to about 0.03 electron. In our tests such counts followed large changes of a gradient, but not always those of about 10%."]}, "run_times": {"this_property": ["r²SCAN+rVV10 single point with electric field gradients (34 atoms, 5×5×5 k-mesh): 5 s on 16 vCPUs (AMD EPYC).", "r²SCAN+rVV10 single point (34 atoms, 5×5×5 k-mesh): 5 s on 16 vCPUs (AMD EPYC).", "Together these used 2.7 vCPU-minutes."]}}